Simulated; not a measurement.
{"title": "Solution and diffusion of C in amorphous MoN", "host": "amorphous MoN", "guest": "C", "method": "Plane-wave PAW DFT in VASP 6.6.1, as means over periodic cells of 100 to 120 atoms that learned potentials quenched. The learned potential PET-MAD-S 1.6 mapped the guest's sites and hops. r²SCAN chose among them, and relaxed the lowest site and the highest saddle. PBEsol and RPBE are single points on those structures, scaled to their own volumes of the host, and may themselves prefer others. The searches, relaxations and vibrations used 400 eV, the k-point (¼, ¼, ¼), Gaussian smearing of 0.15 eV and, for most elements, cheaper PAW files. The final single points used 500 eV, a shifted 2×2×2 mesh and smearing of 0.1 eV, extrapolated to none, with the files C_GW_new, N_GW_new, Mo_sv. Atoms were moved without spin. r²SCAN's final run was repeated from starting moments for the glass alone, and for another structure if that or a rough test of its own gained over 0.01 eV. The lower counts, and the other methods have no spin. r²SCAN favours moments, so a few μB in a cell needn't mean that the real glass is magnetic. The potential's own forces on the glass alone were subtracted from it, and we added weak springs against the glass's rearrangements, which it puts too low. Sites and tops were ranked by DFT's single points, less the potential's estimate of their further relaxation, and it also chose the steps of DFT's relaxations. The highest saddle was converged on DFT's forces, has a negative curvature along its mode, and was relaxed to both sides. The energies of the other sites and tops are r²SCAN's single points at structures that the potential relaxed, and so are too high, and can lie over the converged saddle. The chain's neighbours and jumps are all the potential's, and its sample of places is spread evenly over the potential's ranking.", "lab_check": "This sort of case hasn't been checked against measurements. For H in metallic glasses, the same calculation mostly gave barriers that were too high, by 30 to 80%, and too low a D.", "known_errors": "Six cells with H, O or F were repeated in r²SCAN in four ways: on a 3×3×3 mesh, at 600 eV with more exact PAW files, relaxed on the final settings, and in a second program (our DFT code). The activation energy of diffusion moved by at most 0.08 eV or 6%, and the solution energy by at most 0.03 eV or 14% for H, and 0.11 eV or 3% for O and F. The search can err by more. A harder map, from another seed, changed neither energy in three cells with H. In six with O or F it left the solution energy alone, and changed the activation energy by −7 to +3%, or once by −13% through a fall of the glass's own. In three with Cl it moved the solution energy by −0.9 to +0.2 eV (up to 70%), and the activation energy by −8 to +39%. Relaxing four more sites in DFT gave a lower total energy in 2 of 12 cells with O or F, by 8 and 24% of the activation energy, perhaps through falls of the glass's own. No other guest had these tests. They came before a further search, with the guest in each host atom's place, which a cell names if it had it. Between the cells of one glass, the activation energy of diffusion has a standard deviation of about 15%. The solution energy's is 0.06 eV for H in alloys and 0.2 eV in nitrides and carbides (of a typical 0.4 eV), 0.2 to 0.3 eV for N, O and F (about 10%), 0.3 to 0.4 eV for B, C and Cl (35 to 50%), and 0.2, 0.45 and 0.7 eV for He, S and Ar (about 20%). Br's is 0.7 eV, as large as its typical value. A smaller difference between two hosts may be chance.", "the_host": {"cells": "3 periodic cells with no surface, chosen from four or five for a low energy and no strong Bragg peak, though so small a cell can be partly ordered or demixed. Learned potentials quenched them from the melt (NEP89, under 1 GPa, at about 400 K/ps; PET-MAD-S 1.6 at about 200 K/ps), with springs to keep hot anions from pairing. The learned PET-MAD-S 1.6 annealed each briefly and kept whichever of 430 or more local disturbances, swaps of unlike atoms among them, lowered it, and r²SCAN relaxed it to about zero stress, in our DFT code, which also gave its density and modulus. Such a glass can still settle further, and a deposited film can be more porous, less pure or crystalline.", "atoms_in_a_cell": {"Mo": 56, "N": 56}, "density_g_cm3": 7.95, "rough_bulk_modulus_GPa": 240.0}, "definitions": "The guest is one added, neutral atom in a cell of fixed size. No atom is taken out, so a slow reaction with the film could end lower. Its solution energy is that of the lowest site found, over the glass and one atom's share of diamond, in the same method. The activation energy of permeation is that of the highest saddle on the lowest chain of hops found that repeats without end, in whichever direction is easiest, from the same zero, and can be negative. That of diffusion is the difference of the two. Both are for a dilute guest that has found the lowest site, with no pores, surfaces or other guests, and none of the three includes vibrations. A chain restores the glass once in each period, so any easier way that leaves it changed, as by trading places with its atoms, is missed. Sites at which the potential shows that the glass has had a fall of its own aren't used. Where DFT still finds that the glass's moves at the site or the saddle lower it without the guest, that energy counts from the lower glass. The guest's own damage can hide such a fall, and none is taken out of the total energies of the chain and the other places. Vibrations are the guest's own, harmonic, with the host held, and at the saddle the two highest count. All three can be real there, since the unstable mode also moves the host. A zero-point term is to be added to its energy. D can be off by several orders of magnitude, and by most when cold. It's the chain's mean squared jump times the quantum harmonic rate from the lowest site over the highest saddle, with no tunnelling, no other sites filled and no other saddles. Its mean over the cells is geometric. A partial volume comes from the rise in pressure and the host's rough bulk modulus, and so does the estimated change at a relaxed volume, which isn't included in any value. Neighbours are at most 15% farther than the nearest atom, or 28% once each distance is divided by the sum of the two covalent radii. atoms_near gives the x, y and z from the guest, in Å, of the atoms within 3.4 Å. Charges are Bader's.", "means_over_the_cells": {"solution_energy_eV": {"r²SCAN": 0.14, "PBEsol": 0.11, "RPBE": 0.21}, "activation_energy_of_permeation_eV": {"r²SCAN": 3.15, "PBEsol": 2.97, "RPBE": 3.03}, "activation_energy_of_diffusion_eV": {"r²SCAN": 3.18, "PBEsol": 3.05, "RPBE": 2.99}, "zero-point_terms_eV": {"r²SCAN": {"activation_energy_of_diffusion": -0.04}}, "log10_of_D_in_m²_per_s": {"25 °C": {"r²SCAN": -60.0, "PBEsol": -57.7, "RPBE": -56.8, "spread": 3.2}, "100 °C": {"r²SCAN": -49.3, "PBEsol": -47.5, "RPBE": -46.7, "spread": 2.5}, "400 °C": {"r²SCAN": -30.2, "PBEsol": -29.2, "RPBE": -28.8, "spread": 1.4}}}, "methods_agree_on_the_sign_of": {"solution_energy": true, "activation_energy_of_permeation": true}, "methods'_spread_as_a_%_of_the_activation_energy_of_diffusion": 6, "by_cell": {"cell 1": {"search": "On the potential, 220 starts, 100 shakes of the lower sites and 839 rough paths gave sites at 177 places over 1 Å apart, and 64 saddles. No saddles were found to join 28 of the paths that were refined, which count by their highest points. In its further search for the lowest site, 1502 starts had the guest in a host atom's place, and that atom in a hole beside it.", "solution_energy_eV": {"r²SCAN": 0.04, "PBEsol": 0.05, "RPBE": 0.11}, "activation_energy_of_permeation_eV": {"r²SCAN": 3.46, "PBEsol": 3.32, "RPBE": 3.35}, "activation_energy_of_diffusion_eV": {"r²SCAN": 3.42, "PBEsol": 3.27, "RPBE": 3.24}, "r²SCAN": {"lowest_site": {"neighbours_Å": "Mo 2.02, Mo 2.07, Mo 2.07, Mo 2.12, Mo 2.16", "charge_e": -1.29, "cell's_moment_μB": {"with_the_guest": 0.0, "glass_alone": 0.0}, "wavenumbers_per_cm": "473, 660, 756", "partial_volume_Å³": 3.7, "estimated_change_at_a_relaxed_volume_eV": 0.0, "host's_largest_move_Å": "N 2.80", "without_the_guest": "the glass relaxes to another state, at +0.25 eV on the searches' settings", "atoms_near": "Mo -1.01 0.21 -1.73; Mo 1.21 0.24 1.66; Mo 0.69 -1.87 -0.57; Mo -1.35 1.22 1.10; Mo 1.65 0.75 -1.18; N -0.69 -0.29 2.50; N -0.59 -2.50 1.08; N 0.29 1.74 -2.28; N 2.14 -1.66 1.02; N -2.57 1.14 -0.81; N 2.64 1.18 0.61; N 2.48 -1.01 -1.49; Mo -2.14 -1.51 2.00; N -0.51 3.16 0.94; Mo -0.68 3.09 -1.11"}, "highest_saddle": {"neighbours_Å": "N 1.95, N 1.97, Mo 2.01, Mo 2.10, Mo 2.15", "charge_e": -0.57, "cell's_moment_μB": {"with_the_guest": 0.0, "glass_alone": 0.0}, "wavenumbers_per_cm": "315i, 415, 685", "partial_volume_Å³": 5.0, "estimated_change_at_a_relaxed_volume_eV": 0.0, "host's_largest_move_Å": "N 0.36", "without_the_guest": "the glass relaxes back", "atoms_near": "N 1.01 1.58 -0.55; N 0.04 -1.12 1.61; Mo 1.75 0.02 0.99; Mo 0.16 -1.46 -1.50; Mo -1.76 -1.16 0.43; N 0.12 0.21 -2.63; N 2.32 -1.12 -0.75; N -2.70 0.55 0.88; N -2.08 -1.28 -1.57; N -2.12 1.45 -1.53; Mo -0.06 -0.02 3.24; Mo 1.75 1.25 -2.52; Mo 0.12 3.33 -0.62"}, "total_energies_over_the_lowest_site's_on_the_searches'_settings_eV": {"an_even_sample_of_the_places": [["5 Mo", 1.96], ["4 Mo, 1 N", 1.52], ["4 Mo, 1 N", 2.6], ["4 Mo", 2.95], ["5 Mo, 1 N", 2.93], ["5 Mo, 1 N", 3.19], ["5 Mo", 3.73], ["4 Mo, 1 N", 3.48], ["5 Mo, 1 N", 3.79], ["3 Mo, 2 N", 3.78]], "one_period_of_the_chain": [{"from": "3 Mo, 1 N", "site_eV": 2.62, "jump_Å": 1.0, "through": "3 Mo, 2 N", "converged_saddle_eV": 3.43}, {"from": "3 Mo, 1 N", "site_eV": 2.68, "jump_Å": 0.8, "through": "3 Mo, 1 N", "top_eV": 2.8}, {"from": "4 Mo, 1 N", "site_eV": 2.45, "jump_Å": 1.6, "through": "4 Mo, 1 N", "rough_path's_top_eV": 3.39}, {"from": "5 Mo", "site_eV": 2.42, "jump_Å": 1.0, "through": "3 Mo, 1 N", "top_eV": 3.34}, {"from": "3 Mo, 1 N", "site_eV": 2.81, "jump_Å": 1.6, "through": "3 Mo, 1 N", "top_eV": 3.26}, {"from": "3 Mo, 1 N", "site_eV": 2.62, "jump_Å": 1.5, "through": "2 Mo, 1 N", "rough_path's_top_eV": 2.73}, {"from": "3 Mo, 1 N", "site_eV": 2.58, "jump_Å": 1.0, "through": "3 Mo, 1 N", "rough_path's_top_eV": 2.95}, {"from": "3 Mo, 2 N", "site_eV": 1.89, "jump_Å": 1.4, "through": "2 Mo, 1 N", "rough_path's_top_eV": 2.28}, {"from": "3 Mo, 1 N", "site_eV": 2.0, "jump_Å": 0.1, "through": "2 Mo, 1 N", "top_eV": 3.3}, {"from": "2 Mo, 1 N", "site_eV": 2.9, "jump_Å": 1.7, "through": "2 Mo, 1 N", "converged_saddle_eV": 3.0}, {"from": "2 Mo, 1 N", "site_eV": 2.95, "jump_Å": 0.7, "through": "3 Mo, 1 N", "converged_saddle_eV": 3.11}, {"from": "3 Mo, 1 N", "site_eV": 3.1, "jump_Å": 0.5, "through": "3 Mo, 1 N", "top_eV": 3.13}, {"from": "3 Mo, 1 N", "site_eV": 2.7, "jump_Å": 1.0, "through": "2 Mo, 1 N", "top_eV": 3.41}, {"from": "3 Mo, 1 N", "site_eV": 3.24, "jump_Å": 1.0, "through": "2 Mo, 1 N", "top_eV": 3.25}]}}}, "cell 2": {"search": "On the potential, 220 starts, 100 shakes of the lower sites and 780 rough paths gave sites at 153 places over 1 Å apart, and 63 saddles. No saddles were found to join 21 of the paths that were refined, which count by their highest points. In its further search for the lowest site, 1537 starts had the guest in a host atom's place, and that atom in a hole beside it.", "solution_energy_eV": {"r²SCAN": -0.1, "PBEsol": -0.2, "RPBE": -0.05}, "activation_energy_of_permeation_eV": {"r²SCAN": 2.84, "PBEsol": 2.63, "RPBE": 2.7}, "activation_energy_of_diffusion_eV": {"r²SCAN": 2.94, "PBEsol": 2.83, "RPBE": 2.75}, "r²SCAN": {"lowest_site": {"neighbours_Å": "Mo 2.07, Mo 2.10, Mo 2.13, Mo 2.17, Mo 2.22, Mo 2.29", "charge_e": -1.47, "cell's_moment_μB": {"with_the_guest": 0.0, "glass_alone": 0.0}, "wavenumbers_per_cm": "529, 568, 721", "partial_volume_Å³": 3.4, "estimated_change_at_a_relaxed_volume_eV": 0.0, "host's_largest_move_Å": "N 0.29", "without_the_guest": "the glass relaxes back", "atoms_near": "Mo -1.56 -0.48 1.28; Mo 1.51 0.44 -1.40; Mo -0.82 -1.38 -1.39; Mo -1.19 1.53 -0.97; Mo 1.23 -1.82 0.29; Mo 1.33 1.40 1.23; N 2.38 -0.14 0.43; N -0.32 2.91 0.40; N -2.41 -1.69 -0.23; N -2.71 1.22 0.40; N 0.46 2.01 -2.24; N -0.69 -0.94 2.97"}, "highest_saddle": {"neighbours_Å": "Mo 1.91, N 1.95, Mo 2.07, Mo 2.22", "charge_e": -0.75, "cell's_moment_μB": {"with_the_guest": 0.0, "glass_alone": 0.0}, "wavenumbers_per_cm": "341i, 397, 798", "partial_volume_Å³": 3.5, "estimated_change_at_a_relaxed_volume_eV": -0.01, "host's_largest_move_Å": "N 1.38", "without_the_guest": "the glass relaxes to another state, at -0.29 eV on the searches' settings", "atoms_near": "Mo -1.31 1.39 -0.02; N -0.44 0.42 -1.86; Mo 2.06 -0.14 0.07; Mo 0.01 -2.21 0.21; N 0.98 -0.94 1.80; N 1.32 -1.51 -1.32; Mo -0.14 0.77 2.42; N 2.24 1.55 -1.03; N -0.01 2.94 -0.62; N -1.62 -2.13 1.37; N -2.48 0.80 1.57; Mo 0.66 2.13 -2.45; N -0.90 2.58 1.94; Mo -2.24 0.27 -2.49"}, "total_energies_over_the_lowest_site's_on_the_searches'_settings_eV": {"an_even_sample_of_the_places": [["2 Mo", 2.02], ["4 Mo", 1.82], ["4 Mo, 1 N", 2.3], ["5 Mo, 1 N", 2.26], ["3 Mo, 1 N", 2.75], ["4 Mo, 1 N", 3.17], ["2 Mo, 1 N", 3.37], ["4 Mo, 1 N", 3.18], ["4 Mo, 1 N", 3.84], ["3 Mo, 1 N", 4.54]], "one_period_of_the_chain": [{"from": "4 Mo, 1 N", "site_eV": 2.08, "jump_Å": 1.8, "through": "3 Mo, 2 N", "converged_saddle_eV": 2.58}, {"from": "3 Mo, 1 N", "site_eV": 1.61, "jump_Å": 1.2, "through": "3 Mo, 1 N", "top_eV": 2.1}, {"from": "3 Mo, 2 N", "site_eV": 1.59, "jump_Å": 0.7, "through": "2 Mo, 2 N", "top_eV": 2.27}, {"from": "6 Mo, 2 N", "site_eV": 1.06, "jump_Å": 0.6, "through": "5 Mo, 1 N", "top_eV": 1.36}, {"from": "4 Mo, 1 N", "site_eV": 1.15, "jump_Å": 2.1, "through": "3 Mo, 1 N", "top_eV": 2.37}, {"from": "6 Mo", "site_eV": 0.19, "jump_Å": 2.8, "through": "3 Mo", "converged_saddle_eV": 2.1}, {"from": "6 Mo", "site_eV": 1.72, "jump_Å": 0.3, "through": "6 Mo", "top_eV": 1.76}, {"from": "5 Mo", "site_eV": 1.39, "jump_Å": 1.9, "through": "6 Mo, 2 N", "top_eV": 2.9}, {"from": "5 Mo", "site_eV": 2.69, "jump_Å": 1.0, "through": "4 Mo", "top_eV": 2.58}, {"from": "4 Mo", "site_eV": 2.24, "jump_Å": 1.3, "saddle": "none on the potential"}, {"from": "5 Mo, 1 N", "site_eV": 1.74, "jump_Å": 1.0, "through": "3 Mo, 1 N", "rough_path's_top_eV": 2.89}, {"from": "4 Mo, 1 N", "site_eV": 2.18, "jump_Å": 0.1, "through": "4 Mo, 1 N", "top_eV": 2.28}, {"from": "4 Mo, 1 N", "site_eV": 2.33, "jump_Å": 1.1, "through": "4 Mo, 1 N", "rough_path's_top_eV": 2.27}]}}}, "cell 3": {"search": "On the potential, 220 starts, 100 shakes of the lower sites and 823 rough paths gave sites at 159 places over 1 Å apart, and 85 saddles. No saddles were found to join 26 of the paths that were refined, which count by their highest points. In its further search for the lowest site, 1547 starts had the guest in a host atom's place, and that atom in a hole beside it.", "solution_energy_eV": {"r²SCAN": 0.46, "PBEsol": 0.49, "RPBE": 0.56}, "no_activation_energy": "DFT converged no saddle at the highest top of the lowest chain. r²SCAN's single point at the potential's structure for that top lies 3.82 eV over the lowest site, in total energy on the searches' settings.", "r²SCAN": {"lowest_site": {"neighbours_Å": "Mo 2.06, Mo 2.12, Mo 2.16, Mo 2.18, Mo 2.22, Mo 2.31", "charge_e": -1.41, "cell's_moment_μB": {"with_the_guest": 0.0, "glass_alone": 0.0}, "wavenumbers_per_cm": "397, 625, 692", "partial_volume_Å³": 1.8, "estimated_change_at_a_relaxed_volume_eV": 0.0, "host's_largest_move_Å": "N 2.25", "without_the_guest": "the glass relaxes to another state, at +0.36 eV on the searches' settings", "atoms_near": "Mo -1.96 -0.11 -0.61; Mo 1.59 0.09 1.40; Mo -0.33 -1.98 0.81; Mo -0.09 2.16 -0.30; Mo 1.71 0.25 -1.39; Mo -0.83 0.69 2.04; N -1.92 1.94 0.63; N 1.47 -1.82 -1.57; N 0.63 1.89 -2.09; Mo -0.24 -1.48 -2.53; N 1.79 -2.01 1.35"}, "total_energies_over_the_lowest_site's_on_the_searches'_settings_eV": {"an_even_sample_of_the_places": [["5 Mo", 1.45], ["3 Mo, 1 N", 2.16], ["3 Mo, 1 N", 2.5], ["4 Mo, 1 N", 1.91], ["4 Mo, 1 N", 2.55], ["5 Mo, 1 N", 2.4], ["4 Mo, 1 N", 3.2], ["3 Mo, 1 N", 3.12], ["3 Mo, 1 N", 3.73], ["3 Mo, 2 N", 3.45]]}}}}, "doubts": ["Some of these results are doubtful; see the notes after them."], "notes_on_the_results": {"doubts": ["In cell 1, at the lowest site one of the host's N atoms has moved 2.8 Å, to another place. The search can miss lower sites of that sort, and the way to this one wasn't calculated.", "In cell 2, some or all of the glass's moves at the highest saddle lead, without the guest, to a state 0.26 eV lower in r²SCAN. That energy counts from the lower glass, and the values that rest on it are unsure by as much.", "In cell 3, at the lowest site one of the host's N atoms has moved 2.2 Å, to another place. The search can miss lower sites of that sort, and the way to this one wasn't calculated.", "The mean activation energies are over only 2 of the 3 cells."]}, "run_times": ["r²SCAN relaxation of the glass alone, in VASP, 3 runs (112 atoms): 520 to 859 s each on 16 vCPUs (AMD EPYC).", "a map of the guest's sites and hops on the learned potential PET-MAD-S 1.6, 3 runs (113 atoms): 7,011 to 10,982 s each on 32 vCPUs (AMD EPYC, Intel Xeon).", "r²SCAN single points, relaxations and vibrations at the guest's sites, in VASP, 6 runs (113 atoms): 333 to 4,450 s each on 32 vCPUs (AMD EPYC, Intel Xeon).", "final r²SCAN single point without spin, in VASP, 10 runs (112 to 113 atoms): 786 to 1,479 s each on 32 vCPUs (AMD EPYC, Intel Xeon).", "final r²SCAN single point with spin, in VASP, 3 runs (112 atoms): 1,580 to 3,247 s each on 32 vCPUs (AMD EPYC).", "r²SCAN single points with and without spin, in VASP, 7 runs (112 to 113 atoms): 503 to 651 s each on 16 vCPUs (AMD EPYC, Intel Xeon).", "final PBEsol single point without spin, in VASP, 10 runs (112 to 113 atoms): 306 to 724 s each on 32 vCPUs (AMD EPYC, Intel Xeon).", "final RPBE single point without spin, in VASP, 10 runs (112 to 113 atoms): 353 to 598 s each on 32 vCPUs (AMD EPYC, Intel Xeon).", "r²SCAN relaxation of the glass with its guest taken out, in VASP, 11 runs (112 atoms): 625 to 1,329 s each on 16 vCPUs (AMD EPYC, Intel Xeon).", "r²SCAN single points, saddles and vibrations along the guest's chains of hops, in VASP, 3 runs (113 atoms): 11,025 to 24,713 s each on 32 vCPUs (AMD EPYC, Intel Xeon).", "the guest in the host's atoms' places, on the learned potential PET-MAD-S 1.6, 3 runs (113 atoms): 1,571 to 2,314 s each on 32 vCPUs (AMD EPYC, Intel Xeon).", "r²SCAN single points of the guest's gas or crystal, in VASP (2 atoms): 66 s on 16 vCPUs (AMD EPYC).", "PBEsol single points of the guest's gas or crystal, in VASP (2 atoms): 42 s on 16 vCPUs (AMD EPYC).", "RPBE single points of the guest's gas or crystal, in VASP (2 atoms): 51 s on 16 vCPUs (AMD EPYC)."]}